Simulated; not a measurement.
{"formula": "SrPb2US6", "space_group": "R3", "property": "band gap", "method": {"name": "HSE06, without phonons or spin–orbit coupling, but for the values that name the coupling", "program": "dft", "known_error": "In our three tests on gaps that end in an empty f level, HSE06 without spin–orbit coupling lay 0 to 1.1 eV above the measured optical gap."}, "notes": ["HSE06's band edges were sought on its k-mesh, at points where the ground state's bands lie at or near their edges, and where its own levels pointed to a narrower gap. So a place that symmetry doesn't fix is usually taken from those bands, and is only rough.", "The change that spin–orbit coupling makes to the gap is from HSE06 made self-consistent with it.", "Coordinates of k are in the reciprocal axes of the conventional cell.", "The remaining notes are on the crystal's structure and ground state.", "The ground state's two gaps alone don't show whether spin–orbit coupling has inverted the bands."], "structure": {"cell": {"a": 7.23, "c": 18.391}, "sites": [["Sr", "3a", 0, 0, 0], ["Pb", "3a", 0, 0, 0.2053], ["Pb", "3a", 0, 0, 0.7161], ["U", "3a", 0, 0, 0.5106], ["S", "9b", 0.0037, 0.7241, 0.5982], ["S", "9b", 0.0605, 0.3479, 0.1035]], "relaxed_in": "r²SCAN+rVV10", "starting_structure": "a calculated one from the Alexandria database"}, "values": {"band_gap_eV": 2.03, "gap_type": "indirect", "valence_top_at": "Γ", "conduction_bottom_at": "zone-boundary point k = (0, 0.5, 1)", "least_direct_gap_eV": 2.13, "least_direct_gap_at": "near k = (0, 0, 0.33)", "band_gap_with_spin_orbit_eV": 1.63, "least_direct_gap_with_spin_orbit_eV": 1.8}, "ground_state": {"method": "r²SCAN+rVV10", "program": "dft", "energy_above_hull_meV_per_atom": 87, "band_gap_eV": 1.05, "band_gap_with_spin_orbit_eV": 0.8, "magnetic_order": "none"}, "run_times": {"this_property": ["HSE06 single point with band energies, 3 runs (10 atoms): from 1.7 min (50 k-points, bands at 4 k-points) to 1.8 min (3×3×3 k-mesh, bands at 5 k-points) on 16 vCPUs (Intel Xeon), summing to 5.3 min.", "HSE06+SOC single point with band energies (10 atoms, 50 k-points, bands at 4 k-points): 15 min on 16 vCPUs (Intel Xeon).", "Together these used 5.3 vCPU-hours."]}}